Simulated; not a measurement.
{"formula": "BaVN2", "space_group": "Cmce", "property": "surface energy and band edges", "of": {"face": "(0 2 1)", "termination": "Ba, with N at 0.13 Å beneath it as cut"}, "method": {"name": "r²SCAN on a slab, with HSE06 for the band edges that are marked so", "program": "dft", "known_error": "In our tests on ten faces, ionisation energies were on average 0.4 eV off in HSE06 and 0.8 in r²SCAN, and up to 1.1 and 1.7 too low (MgO), and seven faces' affinities 0.3 and 0.4 eV off on average, and up to 0.9 and 1.2; the surface energy is untested."}, "notes": ["The band edges given are the crystal's own.", "The surface stress is rough: in our test on one face of a metal, it went from 0.8 to 1.9 N/m with the mesh and the thickness.", "The cut breaks 17.8 Ba–N (2.75 to 3.24 Å), 3.6 V–N (1.92 Å) and 1.8 V–V (2.55 Å) bonds per nm², for the two new faces together.", "The slab is bare and stoichiometric. A learned potential (PET-OMat) chose its cut and starting positions, from which r²SCAN relaxed it, with its middle held. A reconstruction may have been missed."], "caution": "Some of these results are doubtful; see the notes after them.", "values": {"surface_energy_J_per_m2": 1.03, "ionisation_energy_eV": 2.25, "electron_affinity_eV": 1.92, "ionisation_energy_hse06_eV": 2.71, "electron_affinity_hse06_eV": 1.52, "work_function_eV": 2.18, "gap_at_face_eV": 0.0, "tensile_surface_stress_averaged_over_directions_N_per_m": -0.2, "outer_atoms_move_out_from_slab_middle_A": {"Ba": -0.08}}, "structure": {"cell": {"a": 5.785, "b": 11.855, "c": 7.709}, "sites": [["Ba", "8f", 0, 0.1692, 0.0701], ["V", "8f", 0, 0.0549, 0.642], ["N", "8e", 0.25, 0.3838, 0.25], ["N", "8f", 0, 0.1032, 0.412]], "relaxed_in": "r²SCAN", "starting_structure": "a calculated one from the Materials Project", "slab": {"atoms": 80, "thickness_A": 23.5, "surface_cell": {"a": 5.79, "b": 10.15, "gamma": 73.4}}}, "ground_state": {"method": "r²SCAN", "program": "dft", "energy_above_hull_meV_per_atom": 25, "magnetic_order": "none"}, "notes_on_the_results": {"notes": ["Those differ slightly, which adds to the error of any difference between the runs, and can by itself fail a check.", "The face has states of its own at the Fermi level. Moments or a larger reconstruction could open a gap and lower the energy.", "HSE06 was run on a mesh that is coarse for a slab with no gap, so its band edges are less sure.", "Another cut of this face gives 1.09 J/m².", "The remaining notes are on the crystal's structure and ground state.", "In r²SCAN, a gap as narrow as this crystal's is often half the real one, or less."]}, "run_times": {"this_property": ["The learned potential PET-OMat, first guess at the structure, which DFT may not use (16 atoms): 8 s on 4 vCPUs (AMD EPYC).", "The learned potential PET-OMat, screening and relaxations of candidate slabs, 3 runs (at most 128 atoms): from 4.2 min (1 face) to 12 min (14 faces) on 16 vCPUs (AMD EPYC), summing to 22 min.", "r²SCAN relaxation in a fixed cell, 12 runs (cell with vacuum): from 35 s (48 atoms, 16 k-points, 6 steps) to 7.2 min (96 atoms, 21 k-points, 6 steps) on 16 vCPUs (Intel Xeon), summing to 25 min.", "r²SCAN single point, 2 runs (80 k-points, cell with vacuum): 1.8 min (32 atoms) and 2.4 min (48 atoms) on 16 vCPUs (Intel Xeon).", "r²SCAN single point (32 atoms, 12 k-points, cell with vacuum): 85 s on 4 vCPUs (Intel Xeon).", "r²SCAN single point, 12 runs: from 22 s (48 atoms, 8 k-points, cell with vacuum) to 13 min (80 atoms, 60 k-points, cell with vacuum) on 16 vCPUs, summing to 34 min.", "HSE06 single point with band energies (16 atoms, 90 k-points, bands at 3 k-points): 38 s on 16 vCPUs (Intel Xeon).", "r²SCAN single point with band energies (16 atoms, 90 k-points, bands at 1 k-point): 17 s on 4 vCPUs (Intel Xeon).", "HSE06 single point (32 atoms, 12 k-points, cell with vacuum): 13 min on 16 vCPUs (Intel Xeon).", "HSE06 single point, 3 runs (8 k-points, cell with vacuum): from 2.9 min (48 atoms) to 17 min (64 atoms) on 16 vCPUs (Intel Xeon), summing to 25 min.", "Together these used 33 vCPU-hours.", "These runs were for 4 cuts of its faces together."]}}